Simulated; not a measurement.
{"formula": "LiBa3Ru2O9", "space_group": "Cmcm", "property": "magnetocrystalline anisotropy and orbital moments", "method": {"name": "r²SCAN with spin–orbit coupling, in the projected form, by second variation, and then self-consistently, without the spins' canting", "program": "dft", "known_error": "Our tests hardly cover such a crystal, and so don't give its error. r²SCAN has no unique form for spins that can tilt. On 60 random magnets with small cells, in the DFT code but with older PAW data and coarser k-meshes, the spin–orbit part in its multicollinear form, which we trust less, differed from the projected form's by a median of 21%, and had the other sign for 6."}, "notes": ["These values belong to the calculated collinear order, which may well not be the real one, and another order would have others.", "With 4d and 5d ions we have set three insulators against measurements, whose sizes are uncertain by a factor of two or three. For SrRu₂O₆ and NaOsO₃ r²SCAN gave the measured easy axis, but a smaller size, by up to about five times, or fifteen with canting left out. For (NH₄)₂ReF₆, with rubidium standing in for its ammonium, it gave about twice the size that a powder's susceptibility suggests, and the other sign.", "An element's sites are numbered as they come in the structure.", "The remaining notes are on the crystal's structure and ground state.", "r²SCAN can choose the wrong magnetic order, or give one to a crystal that really has none."], "caution": "Some of these results are doubtful; see the notes after them.", "values": {"anisotropy_constant_MJ_per_m3": 1.53, "anisotropy_energy_meV_per_magnetic_atom": 0.98, "easy_axis": "a", "hard_axis": "b", "direction_is_clear_of_the_known_error": null, "orbital_moments_μB": {"spins along a": {"Ru": -0.045, "O2": 0.012, "O4": -0.008}, "spins along c": {"Ru": -0.019, "O2": 0.007, "O4": 0.004}}}, "structure": {"cell": {"a": 5.774, "b": 10.067, "c": 14.117}, "sites": [["Li", "4a", 0, 0, 0], ["Ba", "4c", 0, 0.0129, 0.25], ["Ba", "8f", 0, 0.325, 0.5905], ["Ru", "8f", 0, 0.3452, 0.1514], ["O", "4c", 0, 0.4952, 0.25], ["O", "8f", 0, 0.1854, 0.083], ["O", "8g", 0.2212, 0.2692, 0.25], ["O", "16h", 0.2418, 0.4207, 0.0856]], "relaxed_in": "r²SCAN", "starting_structure": "a measured one from the Crystallography Open Database"}, "ground_state": {"method": "r²SCAN", "program": "dft", "energy_above_hull_meV_per_atom": 0, "magnetic_order": "antiferromagnetic", "kind_of_order_is_decided_in_this_method": false}, "notes_on_the_results": {"notes": ["In the calculated order, spins are opposed in all of the Ru–Ru pairs at 2.78 Å. The real crystal's pattern can be another.", "These values may be far off, even in sign, since it is an insulator whose Ru has 2 of one spin's d orbitals, and none of the other's, over 80% full.", "Spin–orbit coupling is added to the collinear state by second variation, and then self-consistently. In r²SCAN the spin moments within atomic spheres are Ru ±1.13, O2 ±0.24, O4 ±0.13 μB. Without spin–orbit coupling, and on a rough k-mesh, the gap is about 0.2 eV. With the coupling, the narrowest in the self-consistent runs is 0.16 eV.", "The easiest direction comes out as a. Spins along c cost 0.98 meV per magnetic atom more, and along b, the hardest, 1.31. The barrier between the first two is K = 1.53 MJ/m³.", "In meV per magnetic atom, the energy along c less that along a is made of +0.98 from spin–orbit coupling in second variation, −0.01 from making it self-consistent and +0.01 from the dipolar fields between the atoms (without a sample's shape). Half the change in each element's spin–orbit energy is Li +0.00, Ba −0.02, Ru +0.93, O +0.04. That splits what two elements cause together equally between them, and would add up to the first part if second order were exact.", "Orbital moments are means over a site's atoms, projected on orthogonalised (Löwdin) atomic orbitals, in second variation, and positive where parallel to the atom's spin.", "The dipolar part is summed over the spin density of the run without spin–orbit coupling. It leaves out each atom's field on itself, taking an atom to be all the points that lie nearest to it.", "In its projected form, r²SCAN sees the spin density only along the direction that is being tested, so a tilt of the spins away from that direction has no exchange field. Symmetry lets the spins cant when they lie along some of these directions. The projected form leaves out the energy of that canting, which can exceed the whole anisotropy, and reverse its sign. Second variation in the multicollinear form, which includes canting but can also give an ion a false anisotropy, above all one of spin ½, would make the whole energy along c less that along a +0.68 meV per magnetic atom, in place of +0.98.", "The finest k-mesh has 240 points, with a smearing of 0.05 eV. The directions are compared by their free energies at that smearing. The PAW data and the cutoff, of 594 eV, are the defaults of the DFT code.", "The anisotropy is for 0 K, and includes the dipolar energy. We haven't tested the orbital moments against measurements. The anisotropy belongs to the distorted crystal, and can be quite different in space group P6_3/mmc, with which the relaxation began.", "The remaining notes are on the crystal's structure and ground state.", "The crystal's relaxation began in space group P6_3/mmc with 30 atoms in the primitive cell, and didn't keep that symmetry.", "The magnetic order is undecided, since the states that were compared may fill their orbitals differently.", "Against the structure on which the magnetic orders were first compared, the lowest one's relaxation shifts atoms by up to 0.13 Å.", "Without a U, the gap in r²SCAN of a compound with moments on an open d shell can be several times too narrow.", "The ground state leaves out spin–orbit coupling, which is strong on Ru, and can change or remove the moments, and with them the order and any gap."]}, "run_times": {"this_property": ["r²SCAN single point (60 atoms, 30 k-points, spin-polarised): 50 s on 60 vCPUs (Intel Xeon).", "NumPy and SciPy, dipolar sum over the spin density: 56 s on 60 vCPUs (Intel Xeon).", "r²SCAN single point with force-theorem magnetic anisotropy, continued from the converged state, 2 runs (60 atoms, 30 k-points, spin-polarised): 2.6 min and 13 min (240-point k-mesh for the non-self-consistent bands) on 60 vCPUs (Intel Xeon).", "r²SCAN+SOC single point, 3 runs (60 atoms, 240 k-points, non-collinear): 10 to 13 min each on 60 vCPUs (Intel Xeon), summing to 33 min.", "r²SCAN single point with force-theorem magnetic anisotropy (60 atoms, 30 k-points, 240-point k-mesh for the non-self-consistent bands, spin-polarised): 8.6 min on 60 vCPUs (Intel Xeon).", "Together these used 59 vCPU-hours."]}}